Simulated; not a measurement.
{"formula": "CdTeO3", "space_group": "Pnma", "property": "formation and cohesive energy", "units": {"formation energy": "eV per atom", "cohesive energy": "eV per atom"}, "notes": ["The measured volume is a single paper's, mostly at room temperature, and other papers' can differ from it by 1 or 2%.", "These energies are for 0 K, without zero-point motion, and without spin–orbit coupling unless their method names it.", "The starting structure is a measured one from the Crystallography Open Database, with 80 atoms in the primitive cell.", "A method without structure_from relaxed the crystal itself. Its time sums all of its runs on this crystal, with any search of magnetic orders. A method with structure_from starts from that ground state, whose runs its time leaves out, and so does one with relaxed_again_from, which then relaxes the crystal by its own method. Runs on elements and free atoms, which many crystals share, are mostly left out too. Machines differ, so like runs' times can differ severalfold. K-points are counted before symmetry."], "calculated": {"the local density approximation": [{"method": "LDA", "program": "our DFT code", "notes": ["Its PAW files were made for PBE, and in tests two programs' LDA formation energies typically differed by 0.01 eV per atom, and by 0.02 in oxides."], "values": {"formation energy": -1.342}, "volume_above_measured_percent": -6.2, "vCPU_hours": 0.89, "longest_run": "Our DFT code, LDA relaxation (80 atoms, 12 k-points, 7 steps): 39 s on 16 vCPUs (Intel Xeon)"}], "GGAs": [{"method": "BLYP", "program": "our DFT code", "values": {"formation energy": -1.08}, "volume_above_measured_percent": 13.2, "vCPU_hours": 1.2, "longest_run": "Our DFT code, BLYP single point with band energies (80 atoms, 12 k-points, bands at 53 k-points): 55 s on 16 vCPUs (AMD EPYC)"}, {"method": "PBE", "program": "VASP 6.6.1", "values": {"formation energy": -1.095}, "volume_above_measured_percent": 5.6}, {"method": "PBE", "program": "our DFT code", "values": {"formation energy": -1.081}, "volume_above_measured_percent": 5.9, "vCPU_hours": 1.0, "longest_run": "Our DFT code, PBE single point with band energies (80 atoms, 12 k-points, bands at 53 k-points): 62 s on 16 vCPUs (AMD EPYC)"}, {"method": "PBEsol", "program": "our DFT code", "values": {"formation energy": -1.141}, "volume_above_measured_percent": -1.6, "vCPU_hours": 0.86, "longest_run": "Our DFT code, PBEsol single point with band energies (80 atoms, 12 k-points, bands at 32 k-points): 42 s on 16 vCPUs (AMD EPYC)"}, {"method": "PBEsol", "program": "VASP 6.6.1", "values": {"formation energy": -1.155}, "volume_above_measured_percent": -1.8}, {"method": "revPBE", "program": "our DFT code", "values": {"formation energy": -0.964}, "volume_above_measured_percent": 12.3, "vCPU_hours": 1.6, "longest_run": "Our DFT code, revPBE single point with band energies (80 atoms, 12 k-points, bands at 53 k-points): 69 s on 16 vCPUs (AMD EPYC)"}, {"method": "RPBE", "program": "our DFT code", "caution": "Some of these results are doubtful; see the notes after them.", "values": {"formation energy": -0.959}, "volume_above_measured_percent": 14.9, "vCPU_hours": 1.3, "longest_run": "Our DFT code, RPBE relaxation (80 atoms, 12 k-points, 10 steps): 72 s on 16 vCPUs (Intel Xeon)", "notes_on_the_results": {"notes": ["Its relaxation moved far from the starting structure, so its bonding may differ from the real crystal's."]}}], "GGAs with dispersion forces": [{"method": "BEEF-vdW", "program": "VASP 6.6.1", "values": {"formation energy": -1.13}, "volume_above_measured_percent": 7.7}, {"method": "optB86b-vdW", "program": "VASP 6.6.1", "values": {"formation energy": -1.219}, "volume_above_measured_percent": -0.1}, {"method": "optB88-vdW", "program": "VASP 6.6.1", "values": {"formation energy": -1.26}, "volume_above_measured_percent": 1.6}, {"method": "PBE+D3", "program": "our DFT code", "values": {"formation energy": -1.131}, "volume_above_measured_percent": 0.6, "vCPU_hours": 0.92, "longest_run": "Our DFT code, PBE+D3 single point with band energies (80 atoms, 12 k-points, bands at 53 k-points): 77 s on 16 vCPUs (AMD EPYC)"}, {"method": "rev-vdW-DF2", "program": "VASP 6.6.1", "values": {"formation energy": -1.206}, "volume_above_measured_percent": 0.4}, {"method": "revPBE+D3", "program": "our DFT code", "values": {"formation energy": -1.061}, "volume_above_measured_percent": 0.2, "vCPU_hours": 1.9, "longest_run": "Our DFT code, revPBE+D3 single point with band energies (80 atoms, 12 k-points, bands at 53 k-points): 3.8 min on 16 vCPUs (Intel Xeon)"}, {"method": "rVV10", "program": "VASP 6.6.1", "values": {"formation energy": -1.242}, "volume_above_measured_percent": 3.7}, {"method": "vdW-DF-cx", "program": "VASP 6.6.1", "values": {"formation energy": -1.172}, "volume_above_measured_percent": -1.8}, {"method": "vdW-DF2", "program": "VASP 6.6.1", "values": {"formation energy": -1.25}, "volume_above_measured_percent": 11.4}, {"method": "vdW-DF3-opt2", "program": "VASP 6.6.1", "values": {"formation energy": -1.236}, "volume_above_measured_percent": -0.5}], "meta-GGAs": [{"method": "LAK", "program": "VASP 6.6.1", "values": {"formation energy": -1.355}, "volume_above_measured_percent": 5.8}, {"method": "MS2", "program": "VASP 6.6.1", "values": {"formation energy": -1.16}, "volume_above_measured_percent": -0.3}, {"method": "revTPSS", "program": "VASP 6.6.1", "notes": ["In our tests this functional took one or more elements, which it isn't run on, to energies that seem too low by over 0.1 eV per atom. A compound could do the same."], "values": {"formation energy": -1.121}, "volume_above_measured_percent": -0.3}, {"method": "r²SCAN", "program": "our DFT code", "values": {"formation energy": -1.24, "cohesive energy": 3.61}, "volume_above_measured_percent": 1.1, "vCPU_hours": 1.3, "longest_run": "Our DFT code, r²SCAN single point with band energies (80 atoms, 12 k-points, bands at 53 k-points): 70 s on 16 vCPUs (AMD EPYC)"}, {"method": "r²SCAN", "program": "VASP 6.6.1", "values": {"formation energy": -1.256, "cohesive energy": 3.61}, "volume_above_measured_percent": 0.9}, {"method": "r²SCAN+D3", "program": "our DFT code", "values": {"formation energy": -1.269}, "volume_above_measured_percent": -1.0, "vCPU_hours": 1.0, "longest_run": "Our DFT code, r²SCAN+D3 single point with band energies (80 atoms, 12 k-points, bands at 29 k-points): 48 s on 16 vCPUs (AMD EPYC)"}, {"method": "r²SCAN+D4", "program": "our DFT code", "values": {"formation energy": -1.282}, "volume_above_measured_percent": -0.7, "vCPU_hours": 1.4, "longest_run": "Our DFT code, r²SCAN+D4 single point with band energies (80 atoms, 12 k-points, bands at 29 k-points): 79 s on 16 vCPUs (Intel Xeon)"}, {"method": "r²SCAN+rVV10", "program": "our DFT code", "values": {"formation energy": -1.291, "cohesive energy": 3.77}, "volume_above_measured_percent": -1.4, "vCPU_hours": 1.7, "longest_run": "Our DFT code, r²SCAN+rVV10 relaxation (80 atoms, 12 k-points, 8 steps): 2.4 min on 16 vCPUs (Intel Xeon)"}, {"method": "SCAN", "program": "VASP 6.6.1", "values": {"formation energy": -1.251}, "volume_above_measured_percent": 0.0}, {"method": "r²SCAN+rVV10, corrected for spin–orbit coupling", "program": "our DFT code", "structure_from": "r²SCAN+rVV10", "spin_orbit_shift_from": {"formation energy": "r²SCAN+rVV10+SOC in our DFT code"}, "values": {"formation energy": -1.279}, "vCPU_hours": 1.5, "longest_run": "Our DFT code, r²SCAN+rVV10+SOC single point with band energies (80 atoms, 8 k-points, bands at 13 k-points): 5.5 min on 16 vCPUs (Intel Xeon)"}, {"method": "r²SCAN, corrected for spin–orbit coupling", "program": "our DFT code", "structure_from": "r²SCAN", "spin_orbit_shift_from": {"formation energy": "r²SCAN+SOC in our DFT code"}, "values": {"formation energy": -1.227}, "vCPU_hours": 0.91, "longest_run": "Our DFT code, r²SCAN+SOC single point with band energies (80 atoms, 8 k-points, bands at 13 k-points): 3.4 min on 16 vCPUs (Intel Xeon)"}], "hybrid functionals": [{"method": "B3LYP", "program": "our DFT code", "values": {"formation energy": -1.127}, "volume_above_measured_percent": 8.4, "vCPU_hours": 4.5, "longest_run": "Our DFT code, B3LYP relaxation (80 atoms, 4 k-points, 11 steps): 3.6 min on 32 vCPUs (AMD EPYC)"}, {"method": "HSE06", "program": "our DFT code", "values": {"formation energy": -1.087}, "volume_above_measured_percent": 2.6, "vCPU_hours": 5.8, "longest_run": "Our DFT code, HSE06 relaxation (80 atoms, 4 k-points, 11 steps): 4.6 min on 32 vCPUs (AMD EPYC)"}, {"method": "HSE06+D3", "program": "our DFT code", "values": {"formation energy": -1.127}, "volume_above_measured_percent": -3.1, "vCPU_hours": 4.1, "longest_run": "Our DFT code, HSE06+D3 relaxation (80 atoms, 4 k-points, 9 steps): 3.5 min on 32 vCPUs (AMD EPYC)"}, {"method": "HSEsol", "program": "our DFT code", "values": {"formation energy": -1.143}, "volume_above_measured_percent": -2.7, "vCPU_hours": 43, "longest_run": "Our DFT code, HSEsol relaxation (80 atoms, 4 k-points, 12 steps): 68 min on 32 vCPUs (Intel Xeon)"}, {"method": "PBE0", "program": "our DFT code", "values": {"formation energy": -1.099}, "volume_above_measured_percent": 2.1, "vCPU_hours": 5.8, "longest_run": "Our DFT code, PBE0 relaxation (80 atoms, 4 k-points, 9 steps): 6.6 min on 32 vCPUs (Intel Xeon)"}, {"method": "r²SCAN0", "program": "our DFT code", "values": {"formation energy": -1.206}, "volume_above_measured_percent": -0.2, "vCPU_hours": 4.3, "longest_run": "Our DFT code, r²SCAN0 relaxation (80 atoms, 4 k-points, 8 steps): 3.6 min on 32 vCPUs (AMD EPYC)"}, {"method": "r²SCANh", "program": "our DFT code", "values": {"formation energy": -1.226}, "volume_above_measured_percent": 0.5, "vCPU_hours": 3.5, "longest_run": "Our DFT code, r²SCANh relaxation (80 atoms, 4 k-points, 7 steps): 2.6 min on 32 vCPUs (AMD EPYC)"}, {"method": "HSE06, corrected for spin–orbit coupling", "program": "our DFT code", "structure_from": "HSE06", "spin_orbit_shift_from": {"formation energy": "r²SCAN+SOC in our DFT code"}, "values": {"formation energy": -1.074}, "vCPU_hours": 5.6, "longest_run": "Our DFT code, HSE06+SOC single point with band energies (80 atoms, 4 k-points, bands at 2 k-points): 8.9 min on 32 vCPUs (AMD EPYC)"}]}, "without_a_value": [{"methods": ["HSE06 in VASP"], "why": "It gave no result. The cell is over our size limit for HSE06 in VASP, which counts its volume, electrons and k-points."}, {"methods": ["AM05 in VASP"], "why": "It ran, and gave no value of this that we count. Its report says: Elemental O couldn't be calculated in AM05, so there is no formation energy."}, {"methods": ["r²SCAN in ABINIT"]}, {"methods": ["r²SCAN-L in VASP"], "why": "Our set-up doesn't run it."}, {"methods": ["OFR2 in VASP"], "why": "Our set-up doesn't run it."}]}